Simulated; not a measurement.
{"formula": "TlCdVO4", "space_group": "P2_1/m", "property": "band gap", "method": {"name": "HSE06, without phonons or spin–orbit coupling, but for the values that name the coupling", "program": "dft", "known_error": "In our tests on 25 oxides of early transition metals to which it gave 2 to 4 eV, HSE06 missed the measured gap, mostly an edge of absorption, by 0.4 eV on average, and was usually too wide."}, "notes": ["HSE06's band edges were sought on its k-mesh, at points where the ground state's bands lie at or near their edges, and where its own levels pointed to a narrower gap. So a place that symmetry doesn't fix is usually taken from those bands, and is only rough.", "The change that spin–orbit coupling makes to the gap is from HSE06 made self-consistent with it.", "Coordinates of k are in the reciprocal axes of the conventional cell."], "values": {"band_gap_eV": 3.98, "gap_type": "indirect", "valence_top_at": "near k = (0.5, 0.25, −0.5)", "conduction_bottom_at": "near k = (0.09, 0, 0.29)", "least_direct_gap_eV": 4.3, "least_direct_gap_at": "near k = (0.29, 0.03, −0.57)", "band_gap_with_spin_orbit_eV": 3.94, "least_direct_gap_with_spin_orbit_eV": 4.27}, "structure": {"cell": {"a": 5.814, "b": 5.771, "c": 7.215, "beta": 106.71}, "sites": [["Tl", "2e", 0.2248, 0.25, 0.4269], ["Cd", "2e", 0.3087, 0.25, 0.9397], ["V", "2e", 0.7733, 0.25, 0.8596], ["O", "2e", 0.9416, 0.25, 0.0905], ["O", "2e", 0.9579, 0.25, 0.7107], ["O", "4f", 0.4202, 0.5139, 0.1796]], "relaxed_in": "r²SCAN+rVV10", "starting_structure": "a calculated one from the Alexandria database"}, "ground_state": {"method": "r²SCAN+rVV10", "program": "dft", "energy_above_hull_meV_per_atom": 80, "band_gap_eV": 3.07, "band_gap_with_spin_orbit_eV": 3.05, "magnetic_order": "none"}, "run_times": {"this_property": ["HSE06 single point with band energies, 2 runs (14 atoms): 16 s (3×3×3 k-mesh, bands at 3 k-points) and 23 s (24 k-points, bands at 8 k-points) on 16 vCPUs (Intel Xeon).", "HSE06+SOC single point with band energies (14 atoms, 3×3×3 k-mesh, bands at 3 k-points): 3.2 min on 16 vCPUs (Intel Xeon).", "Together these used 62 vCPU-minutes."]}}